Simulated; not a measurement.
{"formula": "Ta2Pd9Ag", "space_group": "P4/mmm", "property": "orbital make-up of the electronic states", "method": {"name": "r²SCAN, with Löwdin's projections of the states", "program": "our DFT code", "known_error": "In our tests on 61 crystals, our DFT code and VASP agreed within 0.05 eV on a centre and 1 point on a share nine times in ten, but another choice of orbitals often changes a share by 10 to 60% of itself, and typically moves a centre by 0.1 eV, or by 0.3 for an early metal's d and 0.7 for a metal's p."}, "notes": ["Our DFT code projects the states on free atoms' orbitals, made orthogonal by Löwdin's method, and our own script averages over energy, so counts and shares are approximate.", "A shell's centre is the mean energy of the middle 80% of its filled states, over all its element's atoms, and its marks are the means around their 10% and 90% points. Its count includes its share of the bonds, so a formally empty shell has one too.", "Energies are from the Fermi level, and states are counted down to −12 eV, or −17 for Ta 5d. A shell may have gaps between its marks, so its centre is a mean and needn't be a level. Weight in a distant band can pull a mark far out, and the centre too.", "Densities of states are of both spins, and are converged to about 5%, except beside narrow peaks and in dips. Those at the Fermi level are averaged over about 0.1 eV, so beside a steep edge they take in its tail.", "The rest of the states lies in shells that aren't named, such as most elements' outer s, or in no orbital, as between the atoms. Most metals' empty p shells aren't projected on, so their neighbours' counts and shares take in part of that weight.", "These states are calculated without spin–orbit coupling, which would split Ta 5d."], "values": {"filled_shells": {"Ta 5d": {"electrons_per_atom": 3.6, "centre_eV": -3.69, "lower_mark_eV": -5.8, "upper_mark_eV": -0.9}, "Pd 4d": {"electrons_per_atom": 9.3, "centre_eV": -3.36, "lower_mark_eV": -5.5, "upper_mark_eV": -1.3}, "Ag 4d": {"electrons_per_atom": 9.8, "centre_eV": -4.2, "lower_mark_eV": -5.4, "upper_mark_eV": -2.1}}, "states_at_the_fermi_level_per_eV_per_atom": 0.21, "mean_states_per_eV_per_atom_in_ranges_from_the_fermi_level": {"−1.5 to 0 eV": 0.76, "−0.3 to 0 eV": 0.25, "0 to 0.3 eV": 0.17, "0 to 1.5 eV": 0.73}, "shares_at_the_fermi_level_percent": {"Pd 4d": 37, "Ta 5d": 28, "Ag 4d": 5, "the rest": 29}, "states_at_the_fermi_level_per_eV_per_atom_of_its_element": {"Ta 5d": 0.35, "Pd 4d": 0.1, "Ag 4d": 0.12}}, "structure": {"cell": {"a": 3.94, "c": 11.838}, "sites": [["Ta", "2g", 0, 0, 0.3255], ["Pd", "1c", 0.5, 0.5, 0], ["Pd", "2e", 0, 0.5, 0.5], ["Pd", "2h", 0.5, 0.5, 0.3386], ["Pd", "4i", 0, 0.5, 0.1754], ["Ag", "1a", 0, 0, 0]], "relaxed_in": "r²SCAN", "starting_structure": "a calculated one from the Alexandria database"}, "ground_state": {"method": "r²SCAN", "program": "our DFT code", "energy_above_hull_meV_per_atom": 0, "magnetic_order": "none"}, "notes_on_the_results": {"notes": ["Within 1.5 eV of the Fermi level the density of states, per eV and atom and averaged over about 0.1 eV, is highest (1.35) at +1.20 eV. It stays above half of that from +0.63 to +1.48 eV. Within 1.5 eV of the Fermi level it is lowest (0.11) at +0.30 eV."]}, "run_times": {"this_property": ["Our DFT code, r²SCAN single point with density of states (12 atoms, 243 k-points, 1,734-point k-mesh for the density of states): 30 s on 16 vCPUs (AMD EPYC)."]}}